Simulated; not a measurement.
{"formula": "Sr3Ta2O8", "space_group": "R-3m", "property": "spin–orbit splittings at the band edges", "method": {"name": "r²SCAN with spin–orbit coupling", "program": "dft", "known_error": "In our tests on 11 semiconductors with no atom heavier than tellurium, r²SCAN's split-off energies were typically 5% under the measured ones (in Carrier and Wei, arXiv:cond-mat/0403409), while its gaps are usually too narrow, and its spin splittings have had only one test against measurement (Sakano et al., arXiv:1205.3005)."}, "notes": ["The bands, and so the gap, were made self-consistent with spin–orbit coupling, with no atom moved.", "The crystal has an inversion, which with time reversal keeps every level twofold, so no band's spins are split.", "Coordinates of k are in the reciprocal axes of the conventional cell.", "The remaining notes are on the crystal's structure and ground state.", "In a wide-gap oxide of Ti, V, Nb, Ta, Mo or W, the gap in r²SCAN is typically 0 to 15% below the measured edge of absorption, by our tests."], "structure": {"cell": {"a": 5.939, "c": 20.08}, "sites": [["Sr", "3a", 0, 0, 0], ["Sr", "6c", 0, 0, 0.1941], ["Ta", "6c", 0, 0, 0.4039], ["O", "6c", 0, 0, 0.3127], ["O", "18h", 0.1631, 0.8369, 0.1007]], "relaxed_in": "r²SCAN", "starting_structure": "a calculated one from the Alexandria database"}, "values": {"r²SCAN_gap_without_the_coupling_eV": 4.88, "r²SCAN_gap_with_the_coupling_eV": 4.88, "valence_top_at": "near k = (0.42, 0, 1.42)", "conduction_bottom_at": "Γ", "valence_spin_splitting_meV": 0, "valence_spin_splitting_coefficient_α_eV_Å": 0, "conduction_spin_splitting_meV": 0, "conduction_spin_splitting_coefficient_α_eV_Å": 0}, "ground_state": {"method": "r²SCAN", "program": "dft", "energy_above_hull_meV_per_atom": 95, "magnetic_order": "none"}, "notes_on_the_results": {"notes": ["Without the coupling, neither edge is a threefold level that lies clear of the other bands, so no split-off energy is given.", "The remaining notes are on the crystal's structure and ground state.", "Another structure of this formula, one from the Materials Project in space group C2/c, lies 27 meV per atom below the crystal."]}, "run_times": {"this_property": ["r²SCAN+SOC single point with band energies (13 atoms, 4×4×4 k-mesh, with a search for the band edges over many further k-points): 9 s on 16 vCPUs (AMD EPYC)."]}}